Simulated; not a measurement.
{"material": "amorphous La₂O₃", "defect": "electrons trapped by the film itself, singly and as a closed-shell pair", "method": "These results are calculated by density functional theory, in the hybrid HSE06 unless a key names another functional. The film is modelled by 6 periodic cells, with no surface, which were chosen from 9 for a low energy and a wide gap. First the learned potential PET-MAD-S 1.6 quenched them from the melt at about 400 K/ps, with springs to keep hot anions from pairing. r²SCAN then aged each by keeping whichever of over 100 local disturbances lowered it, and r²SCAN+rVV10 relaxed it to zero stress. Plain r²SCAN then relaxed its atoms once more. Each site is one cell, with the deepest trap that was found in it at each charge. A pair can lie elsewhere than a single carrier, or switch several bonds, so U needn't be one trap's. Our plane-wave PAW DFT code relaxed each charge at fixed volume and spin, first in r²SCAN (500 eV) from distorted starts and from the neighbouring charges' structures, and then in HSE06 (450 eV) from the best of those, at Γ. Spin–orbit coupling and zero-point motion are left out. Charged cells have Kumagai and Oba's correction, and vertical levels that of Gake et al., both in our own code, with the film's dielectric constants from perturbation theory in r²SCAN, at Γ in one to three of its cells.", "known_error": "In our tests, mostly on vacancies, H and main-group guests in oxides and nitrides, a site's thermodynamic level in HSE06 moved by 0.05 eV in VASP at the same structures (root mean square), by 0.2 in a cell four times as large, and by 0.2 with 60% more starts, which moved a mean of six sites by 0.1. Most hardly moved, and a few by 1 eV or more. Those starts moved HSE06's vertical levels by 0.4 eV, and formation energies in both HSE06 and r²SCAN by 0.2, apart from two sites in Si₃N₄. Where we compared them, HSE06's gaps of such cells lay from about 1.5 eV under measured ones (SiO₂ and AlN) to about 1 over (Nb₂O₅), so whether a level near an edge is in a real film's gap isn't settled.", "check_against_measurements": "In HSE06, eleven vertical levels in amorphous oxides were 0.9 eV from measured absorption, photoemission and detrapping energies (root mean square), which misses our bar of 0.6, though an absorption also has the attraction that these leave out. The error in a change was 1.2 eV, against 2.1 for predicting none. HSE06's thermodynamic levels in two silicate glasses failed against redox potentials in melts: under 80% of pairs were in order, and changes were worse than predicting none. A melt compensates each charge and these cells don't, and the errors follow the defect's charge, by about 1 eV for each unit.", "definitions": "A level is the Fermi level at which two relaxed charges are equal in energy, whatever barrier lies between them. A vertical level keeps the atoms of its first charge, and has no attraction between electron and hole. Each method's edges are its own highest filled and lowest empty levels of the same cell with nothing added. They can be tail states, and they and the film's own traps can lie on the miscoordinated atoms that a fast quench leaves. U is the level at which a charge gains an electron less that at which it loses one. A carrier counts as spread if under about half of it lies in a sphere of 15 atoms' volume. So small a cell can't hold a shallow, hydrogen-like state. A state with no unpaired electron is spin-restricted. Each method has its own state of each charge, which is the lowest that it found, except that one with a spread carrier has to be 0.7 eV lower to count. Charges that weren't tried can be lower, as the film itself can trap further carriers. A bond is any contact within 0.45 Å of the covalent radii's sum that no third atom bridges at over 80°. An atom's spin or share is that in its Voronoi cell.", "charges_tried": ["0", "−1", "−2"], "site": "2 of 6", "the_host_cells_atoms_by_number_of_bonds_in_r2scan": {"La": {"5": 3, "6": 22, "7": 17}, "O": {"3": 2, "4": 45, "5": 16}}, "structure_before_relaxing_made_from_the_r2scan_host": {"lattice_angstrom": [[12.335, 0.01, 0.877], [-0.002, 11.913, -0.196], [0.878, -0.191, 12.396]], "positions_angstrom": {"La1": [11.72, 5.11, 2.46], "La2": [-0.55, 11.29, 6.89], "La3": [0.9, 1.71, 1.1], "La4": [11.91, 8.24, 10.0], "La5": [2.47, 1.95, 6.88], "La6": [9.35, 4.81, 5.57], "La7": [5.28, 7.83, 4.28], "La8": [2.35, 6.82, 10.93], "La9": [1.89, 8.21, 2.51], "La10": [5.73, 7.85, 12.79], "La11": [8.53, 6.84, 8.87], "La12": [2.26, 8.27, 6.53], "La13": [7.99, 1.18, 5.45], "La14": [11.58, 1.24, 11.37], "La15": [8.39, 9.95, 6.96], "La16": [6.01, 4.24, 5.28], "La17": [12.45, 4.73, 8.74], "La18": [10.78, 10.87, 4.15], "La19": [6.68, 4.96, 1.93], "La20": [8.9, 7.6, 3.57], "La21": [12.09, 2.6, 5.4], "La22": [7.6, 1.67, 12.26], "La23": [9.28, 2.29, 2.24], "La24": [8.81, 10.61, 10.52], "La25": [4.78, 1.64, 3.23], "La26": [5.71, 0.94, 9.25], "La27": [4.99, 11.0, 5.89], "La28": [4.18, 5.23, 8.03], "La29": [11.47, 10.15, 0.89], "La30": [1.86, 11.37, 3.78], "La31": [7.36, 10.86, 2.18], "La32": [6.46, 4.61, 10.71], "La33": [4.02, 11.33, 0.02], "La34": [5.31, 8.68, 8.92], "La35": [8.42, 8.11, 0.33], "La36": [2.36, 10.85, 9.66], "La37": [3.16, 4.82, 1.18], "La38": [2.68, 2.66, 10.33], "La39": [10.42, 4.86, 11.69], "La40": [9.26, 2.66, 8.71], "La41": [11.43, 7.8, 6.16], "La42": [2.6, 4.99, 4.57], "O43": [13.7, 0.99, 9.83], "O44": [10.68, 9.62, 11.58], "O45": [9.04, 0.3, 3.48], "O46": [5.75, 0.48, 1.49], "O47": [4.12, 3.51, 6.28], "O48": [9.9, 0.02, 6.37], "O49": [3.83, 12.54, 10.68], "O50": [4.22, 10.81, 8.15], "O51": [10.41, 9.34, 8.23], "O52": [6.82, 8.51, 2.63], "O53": [7.16, 2.91, 3.63], "O54": [9.44, 6.22, 1.58], "O55": [1.07, 9.84, 7.94], "O56": [4.53, 5.93, 11.65], "O57": [6.68, -0.18, 10.95], "O58": [13.6, 3.72, 6.82], "O59": [6.92, 11.98, 7.09], "O60": [12.28, 0.83, 3.84], "O61": [8.77, 4.7, 9.81], "O62": [4.46, 9.42, 14.0], "O63": [2.85, 0.79, 2.04], "O64": [1.49, 7.08, 4.57], "O65": [8.97, 3.46, 13.06], "O66": [13.6, 8.9, 11.7], "O67": [9.36, 6.72, 6.78], "O68": [0.82, 0.82, 5.74], "O69": [2.44, 3.52, 12.39], "O70": [7.61, 9.08, 9.07], "O71": [3.99, 6.8, 2.36], "O72": [4.2, 6.32, 5.82], "O73": [7.81, 3.28, 6.62], "O74": [9.55, 9.46, 2.18], "O75": [2.21, 4.11, 8.59], "O76": [9.97, 7.04, 10.69], "O77": [10.15, 0.45, 9.63], "O78": [0.04, 12.14, -0.8], "O79": [4.74, 3.26, 9.47], "O80": [6.17, 6.3, 8.95], "O81": [8.75, 0.69, 0.34], "O82": [6.63, 6.41, 0.06], "O83": [4.5, 4.07, 3.35], "O84": [7.11, 6.02, 4.21], "O85": [11.06, 3.02, 0.91], "O86": [7.36, 2.37, 10.06], "O87": [0.24, 6.95, 7.19], "O88": [5.2, 3.7, 0.49], "O89": [6.73, 9.67, 0.01], "O90": [1.15, 6.62, 0.94], "O91": [3.41, 9.48, 4.81], "O92": [10.41, 3.51, 3.92], "O93": [3.61, 9.33, -1.38], "O94": [6.29, -0.03, 4.3], "O95": [11.18, 3.22, 10.17], "O96": [3.25, 7.37, 8.6], "O97": [12.62, 5.98, 11.01], "O98": [12.51, -1.95, 6.03], "O99": [9.59, 9.13, 5.15], "O100": [1.11, 3.88, 2.87], "O101": [6.24, 9.04, 6.2], "O102": [10.73, 3.74, 7.1], "O103": [12.7, 9.93, 2.89], "O104": [10.87, 6.38, 4.28], "O105": [3.54, 0.73, 5.07]}}, "gap_in_hse06_ev": 4.82, "gap_in_r2scan_ev": 3.8, "levels": [{"charges": "0/−1", "above_valence_edge_in_hse06_ev": 3.99, "below_conduction_edge_in_hse06_ev": 0.84, "above_valence_edge_in_r2scan_ev": 3.31}, {"charges": "−1/−2", "above_valence_edge_in_hse06_ev": 4.77, "below_conduction_edge_in_hse06_ev": 0.05, "above_valence_edge_in_r2scan_ev": 3.95}, {"charges": "0/−2", "above_valence_edge_in_hse06_ev": 4.38, "below_conduction_edge_in_hse06_ev": 0.44, "above_valence_edge_in_r2scan_ev": 3.63}], "vertical_levels": [{"from_charge": "−1", "to_charge": "0", "above_valence_edge_in_hse06_ev": 3.04, "below_conduction_edge_in_hse06_ev": 1.78}, {"from_charge": "−2", "to_charge": "−1", "above_valence_edge_in_hse06_ev": 4.02, "below_conduction_edge_in_hse06_ev": 0.8}], "u_by_charge_in_hse06_ev": {"−1": 0.78}, "states_in_hse06": [{"charge": "0", "unpaired_electrons": 0, "lowest_of_the_charges_tried_at_fermi_levels": "below 3.99 eV", "unpaired_electrons_tried_in_either_method": [0], "starts": {"HSE06": 1, "r²SCAN": 3}, "largest_force_ev_per_angstrom": 0.017}, {"charge": "−1", "unpaired_electrons": 1, "carriers": "bound", "lowest_of_the_charges_tried_at_fermi_levels": "above 3.99 eV and below 4.77 eV", "correction_included_in_hse06_ev": 0.06, "atoms_with_most_spin": [{"atom": "La5", "spin": 0.24, "bonds": "O at 2.31, O at 2.37, O at 2.40, O at 2.43, O at 2.64, O at 2.65 Å"}, {"atom": "La26", "spin": 0.21, "bonds": "O at 2.29, O at 2.29, O at 2.41, O at 2.46, O at 2.50 Å"}, {"atom": "La27", "spin": 0.14, "bonds": "O at 2.39, O at 2.41, O at 2.42, O at 2.44, O at 2.44, O at 2.48 Å"}], "other_minima": [{"uncorrected_energy_over_this_in_hse06_ev": 0.47, "unpaired_electrons": 1}], "unpaired_electrons_tried_in_either_method": [1], "starts": {"HSE06": 6, "r²SCAN": 11}, "largest_force_ev_per_angstrom": 0.017, "relaxed_positions_of_atoms_that_moved_over_0.15_angstrom": {"La26": [5.84, 1.04, 9.22], "La34": [5.27, 8.48, 8.96], "La36": [2.36, 10.81, 9.5], "La38": [2.77, 2.5, 10.24], "O49": [3.94, 12.38, 10.47], "O50": [3.85, 9.93, 7.83], "O51": [10.32, 9.42, 8.38], "O69": [2.6, 3.36, 12.29], "O75": [2.23, 3.95, 8.53], "O96": [3.2, 7.12, 8.67], "O101": [6.33, 9.08, 5.98]}}, {"charge": "−2", "unpaired_electrons": 0, "carriers": "bound", "lowest_of_the_charges_tried_at_fermi_levels": "above 4.77 eV", "correction_included_in_hse06_ev": 0.23, "trapped_pairs": [{"what": "a pair of electrons", "mainly_on": [{"atom": "La5", "share": 0.2, "bonds": "O at 2.35, O at 2.37, O at 2.38, O at 2.45, O at 2.66, O at 2.72, La at 4.34 Å"}, {"atom": "La26", "share": 0.17, "bonds": "O at 2.31, O at 2.31, O at 2.42, O at 2.50, O at 2.55, La at 4.34 Å"}, {"atom": "La27", "share": 0.12, "bonds": "O at 2.42, O at 2.43, O at 2.43, O at 2.44, O at 2.45, O at 2.49 Å"}]}], "unpaired_electrons_tried_in_either_method": [0], "starts": {"HSE06": 1, "r²SCAN": 33}, "largest_force_ev_per_angstrom": 0.011, "relaxed_positions_of_atoms_that_moved_over_0.15_angstrom": {"La5": [2.43, 1.93, 6.7], "La12": [2.38, 8.25, 6.64], "La23": [9.46, 2.19, 2.32], "La26": [5.82, 1.05, 9.25], "La34": [5.28, 8.43, 9.06], "La36": [2.37, 10.92, 9.36], "La38": [2.76, 2.48, 10.17], "O43": [13.39, 0.84, 9.65], "O45": [8.88, 0.25, 3.55], "O47": [4.0, 3.58, 6.11], "O49": [3.92, 12.38, 10.57], "O50": [3.89, 9.79, 7.84], "O58": [13.5, 3.85, 6.7], "O60": [11.71, 1.09, 3.48], "O68": [0.71, 0.81, 5.49], "O69": [2.68, 3.36, 12.23], "O75": [2.21, 3.91, 8.47], "O79": [4.8, 3.36, 9.57], "O92": [10.32, 3.66, 3.95], "O93": [3.76, 9.27, -1.28], "O96": [3.21, 7.05, 8.71], "O101": [6.4, 9.09, 5.91]}}]}